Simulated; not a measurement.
{"formula": "Sr2Rh3IrSb4", "space_group": "P-4m2", "property": "Mössbauer parameters", "of": {"nucleus": "193Ir"}, "method": {"name": "r²SCAN", "program": "dft", "known_error": "These runs use the DFT code's usual PAW data, as the ground state did."}, "notes": ["The hyperfine field rests on the calculated magnetic order, leaves out its orbital and dipolar parts, which can be as large, and isn't given as a value. It has hardly been tested at this nucleus, and may be several times off.", "Spin–orbit coupling is left out, which can move the gradients at and beside Ir and Sb. In our tests it moved some heavy elements' by next to nothing, and Bi's in Bi₂Se₃ by over half.", "The gradients are those of the magnetic state, whose order, uneven filling of the orbitals or slight distortion can give a site a gradient or an asymmetry that the structure's symmetry forbids.", "The remaining notes are on the crystal's structure and ground state.", "The magnetic orders were compared without spin–orbit coupling, which is strong on Rh, and can change which is lowest."], "caution": "The crystal's structure or ground state is in some doubt; see the notes after the results.", "structure": {"cell": {"a": 4.559, "c": 10.622}, "sites": [["Sr", "2g", 0, 0.5, 0.249], ["Rh", "1a", 0, 0, 0], ["Rh", "2g", 0, 0.5, 0.623], ["Ir", "1b", 0.5, 0.5, 0], ["Sb", "1c", 0.5, 0.5, 0.5], ["Sb", "1d", 0, 0, 0.5], ["Sb", "2g", 0, 0.5, 0.8708]], "relaxed_in": "r²SCAN", "starting_structure": "a calculated one from the Alexandria database"}, "values": {"sites": {"Ir": {"isomer_shift_mm_per_s": -0.84, "quadrupole_splitting_mm_per_s": -0.79, "Vzz_1e21_V_per_m2": -5.11, "asymmetry": 0, "Vzz_axis": "along c", "contact_hyperfine_field_T": null}}}, "ground_state": {"method": "r²SCAN", "program": "dft", "energy_above_hull_meV_per_atom": 12, "magnetic_order": "antiferromagnetic", "kind_of_order_is_decided_in_this_method": false}, "notes_on_the_results": {"notes": ["The parameters are for atoms at rest. Velocities are for the γ ray of 73 keV. The splitting has the sign of eQVzz, for the ground level's tabulated quadrupole moment Q of +751 mb (Stone, IAEA, INDC(NDS)-0833, 2021).", "At Ir, a coarser mesh of k-points changes the quadrupole splitting by 0.09 mm/s.", "At Ir the calculation gives a contact hyperfine field of size 44.9 T.", "By Löwdin's projections in the DFT code, Ir's d orbitals hold 8.22 electrons, and dxy + dx²−y² − (dxz + dyz)/2 − dz² is −0.20, with z along the axis of Vzz. These counts move charge from anions to cations, so they compare only between sites with like neighbours, and to about 0.03 electron. A positive imbalance makes Vzz more positive, but uneven p orbitals, which aren't counted, often outweigh it.", "The isomer shift is against Ir metal, from the density at the nucleus by a straight line that is fitted to the measured shifts of 7 sites. So few sites make the known error itself unsure, and five of them are complex ions, which we calculated in salts of our own choice.", "The remaining notes are on the crystal's structure and ground state.", "The magnetic order is undecided, since the lowest states are too close to rank with confidence. DFT often gives a metal weak moments that the real one lacks, so this one's may not be real."]}, "run_times": {"this_property": ["r²SCAN single point with electric field gradients (20 atoms, 400 k-points, spin-polarised): 4.1 min on 16 vCPUs (Intel Xeon).", "r²SCAN single point with electric field gradients on a coarser k-mesh as a check (20 atoms, 256 k-points, spin-polarised): 87 s on 16 vCPUs (Intel Xeon).", "r²SCAN single point (20 atoms, 256 k-points, spin-polarised): 74 s on 16 vCPUs (AMD EPYC).", "Together these used 1.8 vCPU-hours."]}}